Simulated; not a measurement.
{"formula": "Sr3Cu2O4Br2", "space_group": "I4/mmm", "property": "effective masses", "method": {"name": "r²SCAN+rVV10 without spin–orbit coupling or phonons, as the bare bands' conductivity masses, averaged over each edge's carriers at 300 K", "program": "The DFT code and BoltzTraP2 26.3.1", "known_error": "We have no test on magnets, whose masses depend strongly on the functional."}, "notes": ["A carrier's mass is the harmonic mean over directions.", "The distance to the next band is the least at one k-point, among the states within 0.1 eV of the edge.", "The moments are held in their order, which a real crystal may have lost at 300 K. Another order, even of nearly the same energy, can halve or double a heavy mass.", "Values are capped at 50 mₑ. A heavier mass is only rough, and the interpolation's noise can make it far too light.", "The remaining notes are on the crystal's structure and ground state.", "Without a U, the gap in r²SCAN+rVV10 of a compound with moments on an open d shell can be several times too narrow.", "r²SCAN+rVV10 can choose the wrong magnetic order, or give one to a crystal that really has none."], "caution": "Some of these results are doubtful; see the notes after them.", "values": {"electron_mass_mₑ": 0.96, "electron_masses_by_direction_mₑ": {"in the ab plane": 0.64, "along c": "over 50"}, "electron_density_of_states_mass_mₑ": 2.8, "effective_density_of_conduction_states_at_300_K_per_cm3": 1.2e+20, "distance_to_the_next_conduction_band_of_its_spin_eV": 0.0, "hole_mass_mₑ": 0.52, "hole_masses_by_direction_mₑ": {"in the ab plane": 0.35, "along c": "over 50"}, "hole_density_of_states_mass_mₑ": 2.8, "effective_density_of_valence_states_at_300_K_per_cm3": 1.2e+20, "distance_to_the_next_valence_band_of_its_spin_eV": 0.0}, "structure": {"cell": {"a": 3.939, "c": 24.21}, "sites": [["Sr", "2a", 0, 0, 0], ["Sr", "4e", 0, 0, 0.1391], ["Cu", "4e", 0, 0, 0.4303], ["O", "8g", 0, 0.5, 0.0708], ["Br", "4e", 0, 0, 0.3026]], "relaxed_in": "r²SCAN+rVV10", "starting_structure": "a calculated one, made by putting other elements into a structure from the Materials Project or the Crystallography Open Database and relaxing it with the learned potential PET-OMat"}, "ground_state": {"method": "r²SCAN+rVV10", "program": "dft", "energy_above_hull_meV_per_atom": 0, "magnetic_order": "antiferromagnetic"}, "notes_on_the_results": {"notes": ["Electrons: 0.64 mₑ in the ab plane and 590 along c, with a harmonic mean of 0.96. Their density-of-states mass, with all bands and valleys, is 2.77 mₑ. Two bands of one spin meet at the edge, to within 5 meV.", "Holes: 0.35 mₑ in the ab plane and over 950 along c, with a harmonic mean of 0.52. Their density-of-states mass, with all bands and valleys, is 2.80 mₑ. Two bands of one spin meet at the edge, to within 5 meV.", "The gap of these bands, 0.37 eV, is well under HSE06's, 2.44, but HSE06 can overstate the gaps of such compounds, so either may be the nearer.", "The magnetic cell is twice as large as the crystal's primitive cell. That folds the bands, so the next band can be the same one, brought from another wavevector."]}, "run_times": {"this_property": ["r²SCAN+rVV10 single point with band energies, 7 runs (22 atoms, 100 k-points, spin-polarised): from 14 s (bands at 2 k-points) to 92 s (bands at 258 k-points) on 16 vCPUs, summing to 5.8 min.", "BoltzTraP2, band interpolation and Boltzmann transport (22 atoms, 8 bands, 661 irreducible k-points): 11 s on 4 vCPUs (Intel Xeon).", "Together these used 94 vCPU-minutes."]}}